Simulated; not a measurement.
{"formula": "Tl4PbI6", "space_group": "Pbam", "property": "dielectric response", "method": {"name": "r²SCAN perturbation theory for the field, and r²SCAN+rVV10 finite displacements for the vibrations, at 0 K", "program": "dft", "known_error": "In our tests of r²SCAN on salts of Pb or Bi, without spin–orbit coupling, the static permittivity was typically 17% from the measured one and up to 68% (12 crystals), and no electronic permittivity under 10 was compared with a measurement."}, "notes": ["The indices and the reflectance, at normal incidence, hold well below the gap and above the vibrations, and the polarisability is by Clausius and Mossotti's relation. A single permittivity is a mean over directions, and the single index and the reflectance follow from the mean electronic permittivity. The principal indices are listed lowest first, and the birefringence is their spread.", "Tensors have x along a and y in the plane of a and b, and a Born tensor is that of the atom at its site's listed position, with a row for each direction of the field. An element's sites are numbered in the structure's order.", "The listed frequencies are harmonic, at Γ and transverse, with each degenerate set given once. Stability away from Γ wasn't calculated.", "The remaining notes are on the crystal's structure and ground state.", "Without spin–orbit coupling, the gap in r²SCAN+rVV10 of a halide of Tl or Pb is typically about 10% too narrow.", "With spin–orbit coupling a gap in r²SCAN+rVV10 is usually too narrow, so it needn't be nearer the real one than the gap without."], "caution": "Some of these results are doubtful; see the notes after them.", "structure": {"cell": {"a": 9.849, "b": 18.967, "c": 4.578}, "sites": [["Tl", "4g", 0.1032, 0.4199, 0], ["Tl", "4g", 0.2021, 0.7046, 0], ["Pb", "2b", 0, 0, 0.5], ["I", "4g", 0.061, 0.8836, 0], ["I", "4h", 0.0959, 0.2855, 0.5], ["I", "4h", 0.1939, 0.5547, 0.5]], "relaxed_in": "r²SCAN+rVV10", "starting_structure": "a measured one from the Crystallography Open Database"}, "values": {"static_permittivity": 20.2, "electronic_permittivity": 6.24, "ionic_permittivity": 14.0, "refractive_index": 2.5, "principal_refractive_indices": [2.492, 2.499, 2.505], "birefringence": 0.013, "reflectance_below_the_gap": 0.183, "electronic_polarisability_Å3_per_formula_unit": 64.9, "static_permittivity_tensor": [[20.4, 0, 0], [0, 19.6, 0], [0, 0, 20.7]], "electronic_permittivity_tensor": [[6.24, 0, 0], [0, 6.21, 0], [0, 0, 6.27]], "born_charges_e": [{"site": "Tl1", "mean": 2.12, "tensor": [[2.08, 0.05, 0], [0.13, 2.15, 0], [0, 0, 2.14]]}, {"site": "Tl2", "mean": 2.19, "tensor": [[2.06, 0.15, 0], [0.22, 2.28, 0], [0, 0, 2.21]]}, {"site": "Pb", "mean": 3.56, "tensor": [[3.86, 0.06, 0], [0.38, 2.91, 0], [0, 0, 3.9]]}, {"site": "I1", "mean": -1.88, "tensor": [[-1.73, 0.35, 0], [0.26, -1.95, 0], [0, 0, -1.96]]}, {"site": "I2", "mean": -2.11, "tensor": [[-1.75, 0.53, 0], [0.44, -1.95, 0], [0, 0, -2.63]]}, {"site": "I3", "mean": -2.1, "tensor": [[-2.6, 0.26, 0], [0.35, -1.99, 0], [0, 0, -1.72]]}], "infrared_active_frequencies_cm-1": [16, 21, 24, 26, 29, 31, 31, 34, 35, 44, 47, 50, 51, 52, 53, 60, 63, 63, 64, 65, 68, 75, 76, 89, 92, 101, 112], "permittivity_that_each_adds": [0.04, 0.56, 0.11, 0.01, 0.03, 0.08, 0.02, 1.85, 0.0, 0.07, 2.45, 0.18, 0.25, 2.69, 1.42, 1.88, 0.07, 0.84, 0.0, 0.14, 0.07, 0.43, 0.11, 0.44, 0.01, 0.24, 0.0], "other_optical_frequencies_cm-1": [17, 20, 22, 24, 25, 26, 28, 29, 30, 32, 34, 34, 37, 42, 45, 51, 53, 54, 55, 60, 61, 62, 65, 66, 67, 68, 69, 72, 76, 76, 77, 85, 89, 93, 97, 98], "highest_polar_longitudinal_frequency_cm-1": 113}, "ground_state": {"method": "r²SCAN+rVV10", "program": "dft", "energy_above_hull_meV_per_atom": 0, "magnetic_order": "none"}, "notes_on_the_results": {"notes": ["Of the 14.0 that the ions add to the mean permittivity, 2.69 comes from the vibration at 52 cm⁻¹ (kinetic energy 70% I and 27% Tl), 2.45 from that at 47 cm⁻¹ (50% Tl and 45% I) and 1.88 from that at 60 cm⁻¹ (78% I and 18% Pb). The lowest vibration that adds 0.1 or more is at 21 cm⁻¹ (73% Tl and 24% I), and adds 0.56. The polar vibrations' mean frequency, weighted by what each adds and taken over inverse squares, is 45 cm⁻¹.", "The lowest optical vibration's kinetic energy is 43% I, 36% Tl and 20% Pb, and the highest one's 51% I and 43% Pb.", "The lowest frequency is too near zero to tell whether the crystal would distort, since for such a vibration a real one under 20 cm⁻¹ can't be told from an imaginary one.", "The structure's symmetry forbids piezoelectricity.", "The remaining notes are on the crystal's structure and ground state.", "The ground state's band edges weren't searched for again with spin–orbit coupling, so its gap with that may be too wide."]}, "run_times": {"this_property": ["r²SCAN+rVV10 finite-difference Γ-point phonons with their ground state (22 atoms, 16 k-points): 8.5 min on 16 vCPUs (Intel Xeon).", "r²SCAN DFPT permittivity and Born charges with their ground state (22 atoms, 16 k-points, further k-points of its own for the field's response): 2.5 min on 16 vCPUs (Intel Xeon).", "Together these used 2.9 vCPU-hours."]}}